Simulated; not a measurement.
{"material": "amorphous As₂₉Se₇₁", "family": "selector and phase-change alloys", "design": {"base": "Se", "second": "As", "second_percent": 29, "third": null, "third_percent": 0, "fourth": null, "fourth_percent": 0}, "nominal_atomic_percent": {"As": 29.0, "Se": 71.0}, "method": "One cell of this glass, which learned potentials quenched from the melt and DFT then relaxed. One cell's values scatter about the glass's. The melts were cooled under a load, which was chosen to bring six trial glasses near their measured densities. So fast a quench leaves more disorder than a real glass has, and the composition may really crystallise or unmix. VASP then calculated the cells in r²SCAN+rVV10 at one k-point, without spin. A cell counts as relaxed if no force is over 0.15 eV/Å. A learned potential proposes how the ions follow a strain or a field, and directions in which it slides are pinned. That can leave one cell's modulus a fifth too high. The moduli are Voigt's averages, an upper bound. Neighbours are counted within 0.4 Å of the sum of their covalent radii but not across four-membered rings, and their means are over the atoms. The mean bond length averages each kind of bond's median. The formation energy is from the elements' crystals and molecules, whose runs had their own cutoff and k-meshes, with no correction. The electrons' responses are plain r²SCAN's. The spectrum is of independent electrons on a finer mesh, with the empty bands raised by HSE06's shift. Tauc's line is fitted where α is 100,000 to 400,000 per cm. The index is at 1550 nm, from that spectrum alone. The index leaves out the defects' absorption, below the Tauc gap or under 0.25 eV in r²SCAN. A nearly gapless cell's index can be a fifth from the others'.", "check_against_measurements": {"summary": "Against measurements on chalcogenide films and glasses, this method's mean error, and its root-mean-square error in a change, were: density 3% low and 4% (32 cases, and 1 with no value); Young's modulus 14% low and 20% (32 cases); index 7% high and 11% (18 cases); dielectric constant κ 4% high and 24% (8 cases, and 2 with no value); Tauc gap 22% low and 29% (27 cases). Over amorphous materials of all sorts, they were 1% high and 2% for 50 bond lengths, and 1% high and 13% for 53 coordination numbers. Between like materials the Tauc gap did no better than predicting no change. There were too few cases to judge dielectric constant κ. No formation energy or thermal conductivity was compared.", "properties": {"density": {"bar": "met", "least_change_taken_as_resolved": "10%"}, "Young's modulus": {"bar": "missed, with an error in a change of 20%, against a bar of 13% and 44% for predicting no change", "least_change_taken_as_resolved": "22%"}, "refractive index": {"bar": "missed, with an error in a change of 11%, against a bar of 3.5% and 22% for predicting no change", "least_change_taken_as_resolved": "13%"}, "mean bond length": {"bar": "missed, with an error in a change of 2.7% among films, against a bar of 2% and 22% for predicting no change", "least_change_taken_as_resolved": "4%"}, "mean coordination number": {"bar": "missed, with an error in a change of 13% (15% among films), against a bar of 10% and 69% for predicting no change", "least_change_taken_as_resolved": "17%"}}, "failed": {"Tauc gap, between like materials": "an error in a change of 29%, against a bar of 9% and 24% for predicting no change"}}, "atoms_in_the_cell": {"As": 30, "Se": 73}, "density_g_per_cm3": 4.382, "youngs_modulus_gpa": 15.922, "mean_coordination": 2.291, "mean_bond_length_angstrom": 2.413, "formation_energy_ev_per_atom": 0.005, "bulk_modulus_gpa": 12.464, "shear_modulus_gpa": 6.185, "failures": [], "structure_from_the_learned_potential": {"cubic_cell_side_angstrom": 14.529, "positions_angstrom": {"As": [[1.53, 8.771, 12.706], [10.925, 5.817, 10.709], [11.507, 10.661, 7.758], [12.599, 7.168, 2.042], [3.657, 7.86, 0.411], [14.142, 0.71, 10.429], [14.242, 5.102, 13.835], [10.137, 3.155, 7.854], [14.025, 11.579, 0.119], [11.131, 4.613, 3.614], [4.764, 10.819, 4.819], [8.227, 3.169, 4.633], [4.961, 0.905, 1.051], [5.706, 2.196, 7.992], [13.452, 12.043, 12.281], [10.438, 2.627, 0.924], [7.847, 5.239, 12.292], [8.144, 12.037, 4.268], [2.732, 4.44, 5.423], [11.024, 12.404, 12.468], [11.007, 7.041, 7.446], [1.148, 3.666, 10.957], [13.68, 0.427, 1.657], [8.583, 10.001, 7.419], [5.892, 0.893, 10.979], [13.244, 8.723, 5.329], [1.716, 13.699, 7.803], [10.214, 9.054, 12.627], [9.085, 9.938, 1.539], [1.52, 13.83, 4.299]], "Se": [[7.854, 8.85, 13.221], [14.202, 5.587, 11.458], [14.29, 7.288, 0.332], [3.666, 9.357, 3.276], [13.75, 13.586, 3.634], [5.262, 13.226, 0.062], [6.676, 2.333, 0.114], [7.219, 6.186, 0.998], [12.055, 3.68, 6.456], [6.266, 9.222, 7.466], [2.842, 4.364, 7.834], [5.762, 4.186, 11.633], [3.911, 13.126, 12.669], [7.324, 11.12, 13.142], [1.706, 10.672, 14.193], [13.696, 9.139, 3.019], [11.37, 0.11, 13.341], [0.919, 9.811, 10.619], [1.48, 6.488, 4.982], [3.06, 10.248, 8.529], [7.575, 6.384, 3.448], [3.123, 7.833, 5.941], [8.313, 1.737, 1.735], [10.956, 7.959, 5.202], [11.148, 9.596, 0.274], [4.864, 12.896, 3.572], [4.717, 5.951, 10.433], [11.195, 3.606, 11.64], [10.802, 6.749, 12.932], [6.527, 9.111, 9.842], [8.346, 4.329, 6.804], [8.367, 12.008, 0.605], [13.45, 5.269, 3.276], [4.992, 5.809, 0.708], [12.589, 12.449, 8.96], [2.142, 4.939, 13.792], [11.323, 2.234, 3.166], [12.951, 5.615, 7.462], [10.73, 13.215, 10.181], [6.991, 9.933, 4.322], [3.969, 8.495, 12.628], [0.932, 2.865, 5.192], [8.335, 10.691, 9.738], [13.308, 9.719, 11.721], [8.571, 12.277, 6.632], [2.259, 8.104, 8.192], [0.645, 13.702, 0.247], [5.839, 3.198, 4.292], [14.505, 2.682, 9.061], [12.821, 11.074, 5.804], [2.266, 3.221, 0.868], [11.559, 13.879, 1.041], [4.954, 5.478, 8.18], [10.207, 11.117, 3.346], [1.218, 11.369, 7.424], [4.084, 13.383, 7.406], [8.62, 5.822, 10.088], [5.65, 5.595, 4.366], [9.003, 3.097, 12.495], [10.362, 5.007, 1.286], [12.403, 8.599, 8.682], [3.208, 1.49, 14.069], [7.334, 0.77, 9.061], [1.6, 13.868, 10.217], [4.989, 9.599, 1.3], [0.264, 1.937, 12.418], [8.122, 0.974, 5.644], [4.055, 1.795, 9.694], [10.262, 1.068, 6.598], [5.438, 13.05, 10.905], [2.789, 13.008, 2.403], [1.982, 1.527, 3.529], [4.677, 0.798, 6.254]]}}, "structure_relaxed_by_dft": {"cubic_cell_side_angstrom": 14.481, "positions_angstrom": {"As": [[1.567, 8.801, 12.572], [10.85, 5.89, 10.673], [11.312, 10.573, 7.796], [12.599, 7.175, 2.085], [3.769, 7.986, 0.224], [14.002, 0.867, 10.429], [14.179, 5.165, 13.788], [10.046, 3.074, 7.826], [13.943, 11.547, 0.143], [11.2, 4.566, 3.666], [4.794, 10.7, 4.767], [8.226, 3.146, 4.49], [5.048, 0.925, 0.981], [5.5, 2.341, 8.112], [13.329, 12.008, 12.25], [10.48, 2.552, 0.998], [7.876, 5.012, 12.299], [8.124, 12.076, 4.281], [2.781, 4.368, 5.674], [10.902, 12.341, 12.514], [10.998, 6.952, 7.376], [1.24, 3.751, 10.974], [13.69, 0.425, 1.685], [8.493, 9.816, 7.088], [5.933, 0.582, 10.9], [13.182, 8.758, 5.341], [1.521, 13.774, 7.742], [10.258, 9.124, 12.61], [9.044, 9.978, 1.558], [1.562, 13.789, 4.38]], "Se": [[7.88, 9.015, 13.11], [14.186, 5.664, 11.416], [14.128, 7.397, 0.207], [3.758, 9.216, 3.212], [13.76, 13.475, 3.64], [5.108, 13.186, 14.428], [6.794, 2.317, 0.057], [7.338, 6.216, 0.893], [12.046, 3.541, 6.496], [6.319, 8.764, 7.198], [2.825, 4.431, 8.114], [5.924, 3.739, 11.62], [3.778, 13.197, 12.469], [7.261, 11.271, 13.127], [1.681, 10.688, 14.084], [13.723, 9.141, 3.029], [11.297, 0.105, 13.362], [0.884, 9.861, 10.516], [1.54, 6.373, 5.107], [3.065, 10.363, 8.388], [7.49, 6.437, 3.35], [3.213, 7.724, 6.02], [8.342, 1.613, 1.741], [10.979, 7.802, 5.094], [11.14, 9.675, 0.331], [4.946, 12.789, 3.51], [4.661, 5.634, 10.926], [11.348, 3.748, 11.73], [10.686, 6.783, 12.917], [6.341, 8.858, 9.58], [8.314, 4.257, 6.738], [8.276, 12.077, 0.713], [13.512, 5.235, 3.224], [5.118, 5.931, 0.446], [12.316, 12.452, 8.933], [2.142, 4.969, 13.719], [11.351, 2.173, 3.255], [12.916, 5.492, 7.515], [10.489, 13.129, 10.223], [7.054, 9.906, 4.252], [3.998, 8.785, 12.431], [0.939, 2.856, 5.281], [8.511, 9.892, 9.523], [13.184, 9.726, 11.509], [8.398, 12.255, 6.662], [2.153, 8.262, 8.145], [0.638, 13.665, 0.199], [5.834, 3.159, 4.137], [0.161, 2.73, 9.022], [12.573, 11.1, 5.828], [2.356, 3.346, 0.932], [11.516, 13.87, 1.122], [4.816, 5.794, 8.638], [10.194, 11.101, 3.399], [1.149, 11.423, 7.322], [3.9, 13.523, 7.322], [8.558, 5.638, 10.08], [5.57, 5.573, 4.18], [9.201, 2.965, 12.458], [10.363, 4.936, 1.363], [12.439, 8.532, 8.534], [3.185, 1.559, 14.092], [7.243, 0.846, 8.898], [1.335, 13.734, 10.145], [5.055, 9.693, 1.257], [0.306, 2.013, 12.411], [8.085, 0.949, 5.533], [4.006, 1.624, 9.863], [10.192, 0.993, 6.521], [5.294, 12.727, 10.748], [2.824, 12.946, 2.475], [1.981, 1.552, 3.605], [4.5, 1.036, 6.275]]}}, "run_times": ["melt and quench on a learned NEP in LAMMPS, and an anneal on PET-MAD-S 1.6, 6 runs (97 to 103 atoms): 932 to 997 s each on 4 vCPUs (AMD EPYC).", "r²SCAN+rVV10 relaxation in VASP, 6 runs (97 to 103 atoms): 521 to 2,080 s each on 16 vCPUs (AMD EPYC, Intel Xeon).", "r²SCAN response to a field in VASP, with no result, 2 runs: 117 to 140 s each on 16 vCPUs (AMD EPYC).", "r²SCAN+rVV10 elastic constants in VASP, 5 runs (97 to 103 atoms): 762 to 1,437 s each on 16 vCPUs (AMD EPYC, Intel Xeon).", "HSE06 levels in VASP, 4 runs (97 to 103 atoms): 201 to 1,986 s each on 16 vCPUs (AMD EPYC, Intel Xeon).", "r²SCAN optical spectrum in VASP, 4 runs (97 to 103 atoms): 475 to 804 s each on 16 vCPUs (AMD EPYC, Intel Xeon).", "r²SCAN response to a field in VASP, 2 runs (97 to 103 atoms): 1,761 to 3,741 s each on 16 vCPUs (AMD EPYC, Intel Xeon).", "r²SCAN+rVV10 force constants in VASP, 2 runs (97 to 103 atoms): 433 to 703 s each on 16 vCPUs (AMD EPYC, Intel Xeon).", "r²SCAN+rVV10 elastic constants in VASP, with no result: 1,114 s on 16 vCPUs (AMD EPYC)."]}